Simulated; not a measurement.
{"formula": "Al4(P2S6)3", "space_group": "C2", "property": "point defect", "of": {"defect": "As on S's site", "site": ["S", "4c", 0.0784, 0.1773, 0.2327]}, "method": {"name": "r²SCAN+rVV10 supercell at one k-point, searched from several starting structures in PBEsol, corrected for its size, and set against HSE06's band edges", "program": "VASP 6.6.1, with our DFT code for the band edges and the permittivity, and pydefect 0.10.1 for the correction", "known_error": "Twenty-four acceptors' levels were 0.26 eV from measured ones on average, and mostly too deep; formation energies were 0.5 eV off for Schottky and Frenkel pairs, nearly all in halides, and a like calculation of neutral oxygen vacancies was 0.8 eV off."}, "notes": ["The remaining notes are on the crystal's structure and ground state.", "The gap in r²SCAN+rVV10 is typically 20 to 30% too narrow, by our tests."], "caution": "Some of these results are doubtful; see the notes after them.", "structure": {"cell": {"a": 17.579, "b": 10.152, "c": 6.72, "beta": 106.93}, "sites": [["Al", "2a", 0, 0, 0], ["Al", "2a", 0, 0.3489, 0], ["Al", "4c", 0.1741, 0.5222, 0.0011], ["P", "4c", 0.015, 0.6827, 0.1686], ["P", "4c", 0.1462, 0.1757, 0.8327], ["P", "4c", 0.1881, 0.1874, 0.1693], ["S", "4c", 0.08, 0.8466, 0.2535], ["S", "4c", 0.0773, 0.0158, 0.7556], ["S", "4c", 0.0784, 0.1773, 0.2327], ["S", "4c", 0.0853, 0.5127, 0.2326], ["S", "4c", 0.087, 0.6712, 0.7557], ["S", "4c", 0.0859, 0.3555, 0.7675], ["S", "4c", 0.246, 0.3584, 0.2469], ["S", "4c", 0.2467, 0.1782, 0.7478], ["S", "4c", 0.2485, 0.5214, 0.7483]], "relaxed_in": "r²SCAN+rVV10", "starting_structure": "a calculated one from the Materials Project"}, "values": {"host_band_gap_eV": 3.21, "stable_charges": [1, 0, -1], "transition_levels": [{"charges": "+1/0", "above_valence_band_eV": 1.11, "below_conduction_band_eV": 2.1}, {"charges": "0/-1", "above_valence_band_eV": 1.28, "below_conduction_band_eV": 1.93}], "formation_energy_with_fermi_level_at_valence_band_top_eV": {"+1": 0.53, "0": 1.64, "-1": 2.92}, "formation_energy_with_fermi_level_in_mid_gap_eV": 1.31, "growth_for_these_energies": {"favours_the_defect": "most", "chemical_potentials_from_elements_at_0_K_eV": {"As": 0.0, "S": -0.42}, "in_equilibrium_with": ["elemental As", "elemental P", "solid Al₂S₃ from the Materials Project"]}, "unpaired_electrons": {"+1": 0, "0": 1, "-1": 0}, "capture_of_a_carrier": {"charge_before": 0, "captures": "electron", "zero_phonon_line_eV": 1.93, "relaxation_energy_eV": 0.64, "mean_phonon_energy_meV": 37, "huang_rhys_factor": 17.2, "classical_barrier_to_nonradiative_capture_eV": 0.66, "emission_peak_if_radiative_eV": 1.29, "emission_width_at_300_K_eV": 0.46}}, "ground_state": {"method": "r²SCAN+rVV10", "program": "our DFT code", "energy_above_hull_meV_per_atom": 0, "magnetic_order": "none"}, "notes_on_the_results": {"notes": ["Charges from +1 to −1 were calculated, in a supercell of 56 atoms whose images lie 10.2 Å apart. There, at one mean-value k-point, away from Γ, VASP relaxed eleven defect structures with PBEsol, and then, with r²SCAN+rVV10, the best at each charge that the defect held. A relaxation stops, often at its first step in the second functional, once it is predicted to gain under 4 meV more in the first or 8 meV in the second, and that gain is counted. One that runs out of steps may have up to 50 meV left. The size correction (after Kumagai and Oba) uses a static permittivity of 4.6 to 11.2 by axis. Of three sites it is on the one that is lowest at a charge of −1, by 0.46 and 0.54 eV in PBEsol. Its other charges were started only there, and on another site its levels may differ. Of the nine sites that S has, only three were calculated.", "Aligned by the mean electrostatic potential, HSE06's valence-band top lies 0.43 eV below r²SCAN+rVV10's, and its conduction-band bottom 0.21 eV above r²SCAN+rVV10's, whose gap is 2.57 eV with the supercell's settings. Unless it is said below, a deep level stays put while those edges move, so its depth changes by that edge's shift.", "At a charge of −1, it has 1 P at 2.22 Å and 2 Al at 2.50 Å, where S had 1 P at 2.10 Å and 2 Al at 2.47 to 2.52 Å. At a charge of 0, with one unpaired electron and 49% of the atoms' spin on one As, it has 1 P at 2.27 Å and 1 Al at 2.57 Å, where S had 1 P at 2.10 Å and 2 Al at 2.47 to 2.52 Å (of which 1 Al is now 2.86 Å away), and lies 0.3 Å off the site. At a charge of +1, it has 1 P at 2.30 Å, 1 Al at 2.56 Å and 1 S at 2.56 Å, where S had 1 P at 2.10 Å and 2 Al at 2.47 to 2.52 Å (of which 1 Al is now 3.35 Å away), and lies 0.6 Å off the site, and one S atom has moved 0.7 Å towards the defect's site.", "At a charge of 0 the defect can capture an electron from the conduction-band bottom, which frees 1.93 eV. The atoms then move, by 2.8 amu^½ Å in mass-weighted distance, and give 0.64 eV to phonons, so the emission peaks at 1.29 eV. Of that relaxation, 0.11 eV is the correction for the cell's size, mostly for the ions' polarisation beyond it. The motion and its forces are only those within the cell. By the forces that set off that motion, the phonons' mean energy is 37 meV, and so the Huang–Rhys factor is 17. That makes the band 0.36 eV wide at half its height in the cold, and 0.46 eV at 300 K. The two states' parabolas cross 0.66 eV up, which is the classical barrier to capture without light. Any error in HSE06's gap passes into these energies. Stiff modes rule the phonons' mean energy, so the Huang–Rhys factor is a lower bound. The electron is taken from its band's edge, though by this method it first traps itself in this crystal, by 0.44 eV, which would lower the zero-phonon line by as much. In our tests in GaN, this method's emission peaks were 0.15 to 0.9 eV too low.", "With the Fermi level less than 0.29 eV below the conduction-band bottom its energy is below zero, so it would form until it had pushed the Fermi level back.", "The charge 0 is stable by only 0.09 eV, which is within this method's error, so it may not be stable at all. Only the nearest neighbours are listed, so longer bonds may be left out. HSE06 often makes so wide a gap too narrow, by a few tenths of an eV or, in the widest, by over 2 eV, so levels may lie further from one edge or both than is given, and one just inside the true gap may be missed. The edges' error also passes into the formation energies of charged states, and of those with a shallow or localised carrier."]}, "run_times": {"this_property": ["Our DFT code, r²SCAN single point (28 atoms, 24 k-points): 21 s on 4 vCPUs (AMD EPYC).", "Our DFT code, r²SCAN single point (28 atoms, 60 k-points): 12 s on 16 vCPUs (AMD EPYC).", "Our DFT code, r²SCAN single point with band energies, 3 runs (28 atoms): from 12 s (24 k-points, bands at 17 k-points) to 31 s (24 k-points, bands at 67 k-points) on 16 vCPUs (AMD EPYC), summing to 55 s.", "Our DFT code, HSE06 single point with band energies (28 atoms, 30 k-points, bands at 3 k-points): 3.5 min on 32 vCPUs (AMD EPYC).", "Our DFT code, r²SCAN DFPT Γ-point phonons, permittivity and Born charges with their ground state (28 atoms, 32 k-points, further k-points of its own for the field's response): 3.2 min on 16 vCPUs (AMD EPYC).", "pydefect, finite-size charge corrections, 12 runs: 1 to 2 s each on 4 vCPUs, summing to 23 s.", "Its runs, timed or not, include those on the perfect crystal, and any on an element, but not those behind its hull of competing phases."]}}